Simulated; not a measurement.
{"material": "amorphous SiO₂/largely crystalline HfO₂ with an oxide layer of 50% Be and 50% V, at 10.9×10¹⁴ cations/cm²", "family": "thinner and thicker dipole layers between amorphous silica and largely crystalline hafnia", "design": {"dopant": "V", "codopant": "Be", "share": 50, "cations": 12}, "added_cations_1e14_per_cm2": {"Be": 5.44, "V": 5.44}, "method": "Learned potentials made this structure. NEP89 quenched the two films, and PET-MAD relaxed them, and then, with every mass set to 25 u, melted the middle of the stack at 5000 K, held it at 3200 K for 4.5 ps, cooled it to 1400 K in 9 ps and then to 100 K, and relaxed it. r²SCAN at 500 eV (PAW, Γ point, dipole correction) then relaxed it for up to 12 steps, towards 0.12 eV/Å. Atoms tagged 0 stayed where the potentials put them, and those tagged 2 moved as one body. The undoped stacks' and crystalline oxides' values were calculated beforehand in the DFT code, with the same PAW files. A threshold shift is the vacuum step of a blank, which is the same stack with a layer of HfO₂, less this stack's. The blank's layer has as many cations as this one. What HSE06 adds to the blank is taken from a blank with eight. No cell was tested for whether bonds still join the silica to the hafnia.", "check_against_measurements": "At this dose the method failed its check. With La, Al and Y, mean shifts from the blank were 0.37 V off, where predicting no shift gives 0.29, though the three came out in the measured order. From the stack with no layer, which wasn't the check's zero, they were 0.20 V off. The measured values were interpolated or scaled from other doses, and the other elements and quantities are unchecked at this one. No measured shift was compared for Be. No measured shift was compared for V.", "limits": "There is no silicon channel, gate metal or fixed charge, and the layer was put at the interface by hand. The potentials have no explicit long-range electrostatics. PET-MAD's energies favour large dipoles more than r²SCAN's do, so it probably exaggerates differences between layers. The slab's free faces can set its gap. The melt's height is fixed by an assumed volume for each oxide, which the added thickness mostly repeats.", "note": "This is one small glass. Its step scatters from glass to glass by 0.6 to 1.2 V, depending on the layer, so only the mean of many is a prediction. A state's shares are as the DFT code divides it among the atoms, and another division would give other shares.", "zero_of_the_shifts": "The blank only adds HfO₂ to HfO₂, which should shift nothing, yet its vacuum step lies 0.41 ± 0.05 V from that of the stack with no layer, for an unknown cause. So the zero of these shifts is unsure by about that much, and those from the blank were mostly more negative than the measured ones. This layer's mean shift is negative from the blank and positive from the stack with no layer, so the calculation doesn't show which way it moves a threshold.", "threshold_shift_of_all_cells_V": {"mean": -0.042, "standard_error": 0.078, "cells": 124, "mean_from_the_stack_with_no_layer": 0.357}, "r2SCAN": {"vacuum_step_hafnia_less_silica_eV": -1.233, "slab_gap_eV": 1.516, "highest_filled_state_shares": {"O": 0.95, "Si": 0.0, "Hf": 0.05, "Be": 0.0, "V": 0.0}, "lowest_empty_state_shares": {"O": 0.26, "Si": 0.0, "Hf": 0.02, "Be": 0.01, "V": 0.72}, "threshold_shift_V": -0.316, "largest_force_left_eV_per_angstrom": 0.031, "dopants": {"Be": {"effective_coordination_number": 3.13, "oxygen_bond_angstrom": 1.567, "share_of_its_oxygens_on_Si": 0.5, "share_of_its_oxygens_on_Hf": 0.44}, "V": {"effective_coordination_number": 3.79, "oxygen_bond_angstrom": 1.712, "share_of_its_oxygens_on_Si": 0.09, "share_of_its_oxygens_on_Hf": 0.74}}, "Si_O_Si_bridges": 41, "oxygens_on_one_Si": 14, "O_O_bonds": 0}, "structure_from_the_learned_potentials": {"cell_angstrom": [10.5, 10.5, 30.0], "elements": "O Si O Si O O O Si O O Si Si O O Si Si O Si O Si O O O O O O Si O O Si Si O Si O O O O O O O O O Si O Si Si Si Si O O O O O O O O Si Si O O O O Si Si O O Si O O O O Si O O Hf O Hf O O O O O O O Hf Hf O Hf O O O O O O O O O O O Hf O Hf O O O Hf Hf O Hf O Hf O O O O Hf O O O O O Hf Hf Hf O Hf O Hf O O O O O Hf Hf O Hf Hf Hf O Hf O Hf O O Be Be Be O O V O O V V O Be Be O V O O O V O O O O Be O O O O O V O O", "tags": "100110101110011100010110001110011100100000011001011110001000101100111110121121111111111222122111222222212111222122212121222111112221211222211122111111111111111111111111111111111", "positions_angstrom": [[4.691, 3.516, 11.594], [8.084, 5.656, 6.618], [2.458, 1.23, 7.815], [0.987, 2.222, 13.897], [4.093, 6.041, 9.914], [4.621, 7.228, 5.524], [9.759, 3.957, 10.159], [8.967, 0.831, 7.203], [3.817, 7.312, 12.123], [5.825, 8.117, 10.451], [10.098, 2.569, 11.038], [7.81, 8.662, 6.82], [7.625, 8.585, 8.453], [0.389, 2.777, 12.449], [3.074, 6.151, 11.172], [6.628, 9.223, 9.596], [8.011, 5.58, 8.247], [2.859, 3.557, 5.786], [8.404, 7.239, 6.292], [9.129, 5.375, 14.9], [5.014, 1.647, 7.261], [8.752, 6.823, 15.578], [8.58, 5.3, 13.348], [6.356, 9.006, 6.188], [0.539, 3.223, 7.983], [4.599, 8.04, 7.987], [6.081, 3.111, 10.924], [8.558, 6.214, 10.802], [7.18, 4.191, 11.344], [5.016, 5.669, 5.938], [3.93, 6.607, 8.413], [7.39, 10.171, 10.667], [1.226, 7.396, 9.217], [2.524, 4.809, 11.724], [9.648, 1.973, 6.254], [4.716, 5.544, 7.516], [0.587, 1.218, 10.381], [10.43, 6.488, 8.971], [6.643, 5.344, 5.854], [5.637, 10.237, 8.777], [2.336, 6.854, 8.171], [2.965, 3.714, 7.397], [6.07, 1.26, 8.408], [6.417, 0.659, 16.223], [5.45, 7.759, 11.993], [10.417, 3.417, 6.464], [4.815, 8.59, 6.458], [7.557, 0.738, 11.882], [9.85, 0.458, 8.497], [9.91, 9.545, 11.06], [7.592, 0.266, 13.395], [10.459, 2.453, 15.148], [1.854, 7.203, 10.73], [3.967, 4.629, 5.191], [7.546, 1.38, 7.761], [0.984, 8.976, 9.063], [8.532, 8.272, 14.871], [3.644, 0.997, 6.673], [3.87, 9.921, 6.242], [9.304, 4.615, 6.234], [2.474, 2.846, 9.899], [1.226, 3.705, 5.482], [9.198, 5.487, 9.498], [7.687, 5.593, 12.035], [8.76, 9.914, 6.415], [3.258, 1.998, 5.426], [0.024, 10.179, 9.732], [5.507, 9.036, 12.918], [6.065, 2.54, 9.429], [6.2, 1.703, 11.8], [1.99, 9.832, 11.772], [2.073, 2.758, 8.349], [4.319, 2.41, 16.298], [3.209, 9.186, 22.988], [0.197, 0.438, 16.135], [8.296, 8.042, 21.2], [1.456, 8.072, 23.273], [10.256, 4.099, 20.095], [4.813, 1.486, 13.964], [8.388, 2.268, 21.092], [8.522, 4.155, 15.735], [7.246, 7.507, 18.964], [4.98, 2.65, 21.151], [4.9, 5.633, 20.248], [3.218, 1.474, 20.677], [3.278, 6.772, 20.558], [7.012, 9.936, 20.279], [10.207, 0.159, 24.376], [8.456, 4.256, 24.802], [4.955, 4.256, 24.809], [3.615, 0.242, 10.011], [8.458, 1.45, 24.751], [1.459, 9.51, 24.8], [0.323, 5.581, 17.808], [2.854, 8.109, 19.049], [1.872, 5.455, 20.1], [10.206, 9.186, 22.986], [8.456, 9.508, 24.802], [4.956, 6.699, 24.752], [3.208, 5.406, 24.378], [10.204, 1.409, 22.791], [3.209, 0.155, 24.379], [1.454, 6.7, 24.745], [2.43, 2.749, 14.275], [1.453, 1.452, 24.748], [10.308, 1.858, 20.478], [10.19, 6.028, 20.664], [8.301, 5.497, 20.799], [6.707, 0.157, 24.378], [3.209, 3.936, 22.987], [8.455, 2.821, 23.276], [7.987, 9.59, 17.856], [6.703, 3.937, 22.988], [3.208, 1.409, 22.796], [4.957, 9.507, 24.805], [1.329, 3.93, 18.813], [6.701, 6.66, 22.796], [1.417, 7.824, 21.169], [6.704, 9.188, 22.986], [1.557, 2.677, 21.181], [10.206, 6.658, 22.792], [8.455, 8.072, 23.276], [6.705, 5.405, 24.38], [1.071, 9.044, 19.503], [5.099, 8.041, 21.11], [10.465, 9.33, 13.017], [9.707, 9.376, 15.27], [3.17, 8.835, 17.001], [1.46, 4.258, 24.802], [3.208, 6.659, 22.794], [4.96, 1.45, 24.754], [8.959, 1.46, 16.704], [8.458, 6.697, 24.746], [5.692, 10.221, 14.489], [6.623, 6.478, 20.649], [10.208, 3.934, 22.987], [4.957, 8.069, 23.277], [1.458, 2.82, 23.274], [10.208, 5.406, 24.375], [9.622, 10.225, 19.907], [6.54, 1.482, 20.678], [3.148, 1.834, 12.085], [4.956, 2.819, 23.279], [6.705, 1.411, 22.794], [1.163, 9.572, 17.447], [4.684, 2.027, 12.526], [9.185, 2.85, 15.866], [5.55, 9.419, 20.6], [3.777, 0.201, 17.994], [6.896, 1.676, 18.675], [6.625, 7.746, 17.199], [6.38, 6.494, 12.4], [6.302, 6.268, 16.78], [1.306, 5.65, 16.437], [2.47, 0.802, 10.922], [0.791, 0.534, 14.024], [3.758, 2.257, 14.824], [2.287, 8.311, 12.152], [1.265, 7.987, 13.225], [7.52, 0.708, 17.427], [8.726, 1.772, 11.356], [1.616, 0.246, 20.378], [9.952, 7.716, 19.373], [3.31, 1.715, 17.422], [7.045, 8.666, 15.471], [0.327, 2.157, 18.611], [2.215, 4.303, 16.89], [0.284, 5.364, 15.006], [3.122, 3.454, 11.255], [8.794, 8.198, 13.296], [1.951, 1.356, 16.51], [4.031, 9.537, 15.384], [4.767, 0.193, 20.668], [3.066, 2.662, 18.951], [8.463, 8.942, 19.735], [2.294, 7.078, 16.4], [5.138, 8.414, 17.546]]}, "structure_after_r2SCAN": {"cell_angstrom": [10.5, 10.5, 30.0], "elements": "O Si O Si O O O Si O O Si Si O O Si Si O Si O Si O O O O O O Si O O Si Si O Si O O O O O O O O O Si O Si Si Si Si O O O O O O O O Si Si O O O O Si Si O O Si O O O O Si O O Hf O Hf O O O O O O O Hf Hf O Hf O O O O O O O O O O O Hf O Hf O O O Hf Hf O Hf O Hf O O O O Hf O O O O O Hf Hf Hf O Hf O Hf O O O O O Hf Hf O Hf Hf Hf O Hf O Hf O O Be Be Be O O V O O V V O Be Be O V O O O V O O O O Be O O O O O V O O", "tags": "100110101110011100010110001110011100100000011001011110001000101100111110121121111111111222122111222222212111222122212121222111112221211222211122111111111111111111111111111111111", "positions_angstrom": [[4.659, 3.567, 11.515], [8.084, 5.656, 6.618], [2.458, 1.23, 7.815], [0.923, 2.382, 13.78], [4.086, 6.058, 9.918], [4.621, 7.228, 5.524], [9.706, 3.981, 10.085], [8.967, 0.831, 7.203], [3.794, 7.361, 12.121], [5.809, 8.149, 10.449], [10.065, 2.597, 10.946], [7.81, 8.662, 6.82], [7.625, 8.585, 8.453], [0.386, 2.885, 12.309], [3.07, 6.192, 11.178], [6.632, 9.235, 9.596], [8.011, 5.58, 8.247], [2.859, 3.557, 5.786], [8.404, 7.239, 6.292], [9.036, 5.582, 14.882], [5.014, 1.647, 7.261], [8.607, 7.032, 15.514], [8.537, 5.412, 13.327], [6.356, 9.006, 6.188], [0.539, 3.223, 7.983], [4.599, 8.04, 7.987], [6.066, 3.17, 10.874], [8.531, 6.257, 10.776], [7.141, 4.253, 11.34], [5.016, 5.669, 5.938], [3.93, 6.607, 8.413], [7.37, 10.208, 10.659], [1.222, 7.398, 9.209], [2.495, 4.849, 11.706], [9.648, 1.973, 6.254], [4.716, 5.544, 7.516], [0.57, 1.241, 10.345], [10.43, 6.488, 8.971], [6.643, 5.344, 5.854], [5.637, 10.237, 8.777], [2.336, 6.854, 8.171], [2.965, 3.714, 7.397], [6.07, 1.26, 8.408], [6.253, 0.941, 16.133], [5.415, 7.834, 11.996], [10.417, 3.417, 6.464], [4.815, 8.59, 6.458], [7.524, 0.799, 11.848], [9.85, 0.458, 8.497], [9.864, 9.569, 11.027], [7.542, 0.389, 13.377], [10.298, 2.659, 14.925], [1.846, 7.236, 10.729], [3.967, 4.629, 5.191], [7.546, 1.38, 7.761], [0.984, 8.976, 9.063], [8.407, 8.47, 14.79], [3.644, 0.997, 6.673], [3.87, 9.921, 6.242], [9.304, 4.615, 6.234], [2.458, 2.854, 9.897], [1.226, 3.705, 5.482], [9.177, 5.513, 9.487], [7.644, 5.669, 12.013], [8.76, 9.914, 6.415], [3.258, 1.998, 5.426], [0.028, 10.184, 9.723], [5.451, 9.136, 12.894], [6.071, 2.576, 9.387], [6.166, 1.758, 11.742], [1.936, 9.878, 11.698], [2.073, 2.758, 8.349], [4.152, 2.714, 16.197], [2.992, 9.688, 22.894], [0.044, 0.676, 15.98], [8.099, 8.498, 21.117], [1.24, 8.573, 23.179], [10.035, 4.571, 20.031], [4.793, 1.709, 13.92], [8.168, 2.739, 21.001], [8.448, 4.388, 15.757], [7.057, 7.921, 18.9], [4.778, 3.115, 21.052], [4.675, 6.102, 20.185], [3.022, 1.924, 20.6], [3.07, 7.244, 20.495], [6.828, 10.4, 20.197], [9.99, 0.66, 24.282], [8.239, 4.758, 24.708], [4.738, 4.757, 24.715], [3.637, 0.285, 9.999], [8.242, 1.952, 24.657], [1.242, 10.012, 24.706], [0.21, 6.006, 17.761], [2.662, 8.544, 18.966], [1.66, 5.923, 20.093], [9.989, 9.688, 22.893], [8.238, 10.01, 24.708], [4.739, 7.2, 24.658], [2.991, 5.908, 24.284], [9.987, 1.91, 22.697], [2.992, 0.657, 24.285], [1.237, 7.202, 24.651], [2.352, 2.926, 14.166], [1.236, 1.953, 24.654], [10.084, 2.331, 20.388], [9.956, 6.475, 20.587], [8.079, 5.952, 20.752], [6.49, 0.658, 24.284], [2.992, 4.438, 22.893], [8.238, 3.322, 23.182], [7.812, 9.979, 17.787], [6.486, 4.439, 22.894], [2.992, 1.911, 22.702], [4.74, 10.009, 24.711], [1.184, 4.361, 18.821], [6.484, 7.162, 22.702], [1.212, 8.336, 21.08], [6.487, 9.689, 22.892], [1.358, 3.169, 21.057], [9.989, 7.16, 22.698], [8.238, 8.573, 23.182], [6.488, 5.907, 24.286], [0.89, 9.502, 19.404], [4.9, 8.522, 21.023], [10.419, 9.425, 12.98], [9.596, 9.556, 15.18], [3.023, 9.18, 16.915], [1.242, 4.76, 24.708], [2.991, 7.161, 22.7], [4.743, 1.952, 24.66], [8.852, 1.721, 16.594], [8.241, 7.199, 24.652], [5.598, 10.405, 14.425], [6.403, 6.931, 20.584], [9.991, 4.436, 22.893], [4.74, 8.571, 23.183], [1.241, 3.322, 23.18], [9.991, 5.908, 24.281], [9.426, 10.685, 19.799], [6.341, 1.944, 20.573], [3.15, 1.845, 12.065], [4.739, 3.321, 23.185], [6.488, 1.913, 22.7], [0.991, 9.914, 17.333], [4.669, 2.131, 12.458], [9.106, 3.077, 15.763], [5.377, 9.892, 20.528], [3.577, 0.558, 17.877], [6.741, 2.066, 18.556], [6.46, 8.012, 17.143], [6.342, 6.565, 12.404], [6.192, 6.511, 16.781], [1.195, 5.994, 16.391], [2.473, 0.851, 10.883], [0.739, 0.691, 13.946], [3.695, 2.482, 14.714], [2.196, 8.361, 12.096], [1.198, 8.072, 13.205], [7.36, 1.074, 17.327], [8.703, 1.809, 11.304], [1.416, 0.708, 20.275], [9.742, 8.189, 19.275], [3.106, 2.082, 17.327], [6.934, 8.892, 15.419], [0.125, 2.654, 18.551], [2.105, 4.666, 16.898], [0.187, 5.623, 14.978], [3.09, 3.513, 11.221], [8.7, 8.344, 13.223], [1.714, 1.728, 16.467], [3.892, 9.833, 15.283], [4.567, 0.648, 20.577], [2.9, 3.04, 18.856], [8.288, 9.379, 19.635], [2.168, 7.42, 16.304], [4.944, 8.648, 17.428]]}, "run_times": ["melt and quench of 2 cells with the learned potential PET-MAD, 64 runs (177 atoms): 2,160 to 5,797 s each on 4 vCPUs (AMD EPYC, Intel Xeon).", "r²SCAN relaxation, 128 runs (177 atoms): 133 to 955 s each on 16 vCPUs (AMD EPYC, Intel Xeon).", "HSE06 single point, 4 runs (177 atoms): 702 to 1,275 s each on 16 vCPUs (AMD EPYC, Intel Xeon)."]}